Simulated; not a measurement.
{"formula": "Na4Al3Ge3O12I", "space_group": "P-43n", "property": "elastic stiffness", "method": {"name": "r²SCAN, from the stresses under strains of about 1% with the atoms relaxed, at 0 K", "program": "dft", "known_error": "In our tests of r²SCAN on semiconductors and insulators without moments, the bulk modulus was typically 6% from the measured one (167 crystals), and the shear modulus 4%, mostly too high (57)."}, "notes": ["The constants are the independent ones, in Voigt's notation.", "The first three moduli are a polycrystal's, as Hill's means of Reuss's and Voigt's bounds, and they give the sound speeds and the Debye temperature. The hydrostatic bulk modulus is a single crystal's, in the limit of zero pressure. The minimum conductivity is Cahill's estimate of what vibrations alone would carry in the same solid fully disordered, at high temperature, and isn't the crystal's.", "An elastically stable crystal can still have unstable vibrations.", "The values leave out spin–orbit coupling.", "The remaining notes are on the crystal's structure and ground state.", "The gap in r²SCAN is typically 20 to 30% too narrow, by our tests.", "With spin–orbit coupling a gap in r²SCAN is usually too narrow, so it needn't be nearer the real one than the gap without."], "caution": "The crystal's structure or ground state is in some doubt; see the notes after the results.", "values": {"bulk_modulus_GPa": 57.8, "shear_modulus_GPa": 25.0, "young_modulus_GPa": 65.5, "poisson_ratio": 0.31, "elastically_stable": true, "elastic_constants_GPa": {"C11": 81.7, "C12": 45.9, "C44": 31.2}, "density_g_per_cm3": 3.05, "hydrostatic_bulk_modulus_GPa": 57.8, "bulk_modulus_bounds_GPa": [57.8, 57.8], "shear_modulus_bounds_GPa": [24.1, 25.9], "universal_anisotropy_index": 0.38, "bulk_over_shear_modulus": 2.32, "young_moduli_along_x_y_z_GPa": [48.7, 48.7, 48.7], "linear_compressibilities_along_x_y_z_per_TPa": [5.76, 5.76, 5.76], "longitudinal_sound_speed_km_per_s": 5.46, "transverse_sound_speed_km_per_s": 2.86, "mean_sound_speed_km_per_s": 3.2, "debye_temperature_K": 372, "minimum_lattice_thermal_conductivity_W_per_m_K": 0.95}, "structure": {"cell": {"a": 9.174}, "sites": [["Na", "8e", 0.193, 0.193, 0.193], ["Al", "6c", 0.25, 0.5, 0], ["Ge", "6d", 0.25, 0, 0.5], ["O", "24i", 0.0641, 0.3542, 0.6464], ["I", "2a", 0, 0, 0]], "relaxed_in": "r²SCAN", "starting_structure": "a measured one from the Crystallography Open Database"}, "ground_state": {"method": "r²SCAN", "program": "dft", "energy_above_hull_meV_per_atom": 0, "magnetic_order": "none"}, "notes_on_the_results": {"notes": ["The remaining notes are on the crystal's structure and ground state.", "The ground state's band edges weren't searched for again with spin–orbit coupling, so its gap with that may be too wide."]}, "run_times": {"this_property": ["r²SCAN relaxation in a fixed cell for the elastic constants, 3 runs (46 atoms, 32 k-points): from 15 s (1 step) to 71 s (5 steps) on 16 vCPUs (AMD EPYC), summing to 2.5 min."]}}